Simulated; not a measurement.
{"formula": "InTeBr", "space_group": "P2_1/c", "property": "Seebeck coefficient against doping and temperature", "of": {"carriers": "holes"}, "method": {"name": "Boltzmann equation at a constant relaxation time, on HSE06's bands with spin–orbit coupling, as our own script fitted them to its levels and r²SCAN's", "program": "The DFT code and BoltzTraP2 26.3.1", "known_error": "In our only tests with gaps over 1 eV in r²SCAN, on three oxides and TiCoSb, whose gaps reach 2.2 eV, it fell short of all 14 measured coefficients, typically by a third."}, "notes": ["BoltzTraP2 interpolated the bands from 195 k-points that symmetry leaves distinct, and misses further points near the edges by about 1 meV.", "Each mass is that of one parabolic band with as many holes and the same conductivity or Seebeck coefficient.", "The values without an axis are for grains of all orientations side by side. In so low a symmetry the axes are the conductivity's principal ones, which are found anew at each doping and temperature.", "While one sign of carrier conducts, the coefficient depends on how the relaxation time changes with energy, and not on its length. The second set of values has scattering in proportion to the density of states, which in doped crystals missed measurements by more, nearly always falling short, and sometimes had the wrong sign.", "The highest power factor is sought among the dopings of 10¹⁷ to 10²¹ per cm³ that give the coefficient the carriers' own sign, and leave the Fermi level within 0.5 eV of the gap.", "Doping only moves the Fermi level in the static crystal's bands, which is crude at 10²¹ per cm³. Phonon drag and polarons are left out, and whether the crystal can be so doped or so heated isn't calculated.", "The remaining notes are on the crystal's structure and ground state.", "The gap in r²SCAN+rVV10 is typically 20 to 30% too narrow, by our tests.", "With spin–orbit coupling a gap in r²SCAN+rVV10 is usually too narrow, so it needn't be nearer the real one than the gap without."], "values": {"net_doping_per_cm3": [1e+18, 1e+19, 1e+20, 1e+21], "seebeck_coefficient_microvolt_per_K": {"300 K": [452, 260, 104, 36], "600 K": [562, 366, 186, 71], "900 K": [634, 437, 248, 103]}, "seebeck_coefficient_with_scattering_by_density_of_states_microvolt_per_K": {"300 K": [381, 192, 46, -12], "600 K": [482, 286, 107, -6], "900 K": [546, 349, 160, 15]}, "seebeck_coefficient_by_axis_microvolt_per_K": {"best conducting": {"300 K": [450, 257, 98, 26], "600 K": [551, 354, 172, 62], "900 K": [619, 422, 232, 94]}, "second": {"300 K": [454, 263, 113, 44], "600 K": [577, 381, 204, 87], "900 K": [648, 451, 262, 122]}, "third": {"300 K": [460, 268, 117, 44], "600 K": [585, 389, 211, 74], "900 K": [662, 465, 276, 99]}}, "conductivity_over_relaxation_time_1e18_per_ohm_m_s": {"300 K": [0.04, 0.39, 3.2, 16], "600 K": [0.03, 0.29, 2.6, 15], "900 K": [0.022, 0.22, 2.0, 13]}, "conductivity_over_relaxation_time_by_axis_1e18_per_ohm_m_s": {"best conducting": {"300 K": [0.079, 0.77, 6.1, 23], "600 K": [0.055, 0.54, 4.7, 22], "900 K": [0.038, 0.38, 3.4, 20]}, "second": {"300 K": [0.023, 0.22, 1.8, 13], "600 K": [0.018, 0.18, 1.6, 12], "900 K": [0.014, 0.14, 1.4, 10]}, "third": {"300 K": [0.02, 0.19, 1.7, 13], "600 K": [0.016, 0.16, 1.5, 12], "900 K": [0.014, 0.14, 1.3, 9.7]}}, "fermi_level_below_the_valence_band_top_eV": {"300 K": [-0.07, -0.01, 0.09, 0.29], "600 K": [-0.21, -0.09, 0.05, 0.26], "900 K": [-0.38, -0.2, -0.02, 0.23]}, "conductivity_mass_in_electron_masses": {"300 K": [0.7, 0.72, 0.88, 1.7], "600 K": [0.95, 0.96, 1.1, 1.9], "900 K": [1.3, 1.3, 1.4, 2.1]}, "seebeck_mass_in_electron_masses": {"300 K": [0.72, 0.74, 0.82, 1.2], "600 K": [0.85, 0.86, 0.92, 1.2], "900 K": [0.99, 1.0, 1.0, 1.2]}, "highest_power_factor_over_relaxation_time_1e10_W_per_m_K2_s": {"300 K": 3.6, "600 K": 9.5, "900 K": 16}, "doping_at_that_power_factor_per_cm3": {"300 K": 5e+19, "600 K": 2e+20, "900 K": 4e+20}, "seebeck_coefficient_at_that_power_factor_microvolt_per_K": {"300 K": 139, "600 K": 141, "900 K": 153}, "gap_of_these_bands_eV": 2.36}, "structure": {"cell": {"a": 7.361, "b": 7.608, "c": 8.395, "beta": 117.54}, "sites": [["In", "4e", 0.0223, 0.2001, 0.382], ["Te", "4e", 0.2208, 0.6294, 0.9419], ["Br", "4e", 0.3168, 0.0994, 0.0828]], "relaxed_in": "r²SCAN+rVV10", "starting_structure": "a measured one from the Crystallography Open Database"}, "ground_state": {"method": "r²SCAN+rVV10", "program": "dft", "energy_above_hull_meV_per_atom": 0, "magnetic_order": "none"}, "notes_on_the_results": {"notes": ["The bands are r²SCAN's, corrected by a fit to HSE06's own levels at 48 k-points. Near the edges the fit misses a point that is left out of it by about 13 meV, on average.", "The bands have a gap of 2.36 eV, against a gap of 1.95 eV in r²SCAN with spin–orbit coupling.", "Within 0.3 eV of their top, the valence bands have maxima at Γ (one valley)."]}, "run_times": {"this_property": ["r²SCAN single point, 2 runs (12 atoms): 12 s (3×3×3 k-mesh) and 30 s (96 k-points) on 4 vCPUs (AMD EPYC).", "r²SCAN single point with band energies (12 atoms, 3×3×3 k-mesh, bands at 75 k-points): 13 s on 16 vCPUs (AMD EPYC).", "r²SCAN single point with band energies, 4 runs (12 atoms, 3×3×3 k-mesh): from 11 s (bands at 6 k-points) to 15 s (bands at 16 k-points) on 4 vCPUs (AMD EPYC), summing to 51 s.", "r²SCAN+SOC single point with band energies, 6 runs (12 atoms, 3×3×3 k-mesh): from 11 s (bands at 6 k-points) to 44 s (bands at 89 k-points) on 16 vCPUs (AMD EPYC), summing to 2.4 min.", "Gaussian-process model of a hybrid's correction to the bands, 4 runs: 1 to 2 s each on 4 vCPUs (Intel Xeon), summing to 6 s.", "HSE06+SOC single point with band energies, 4 runs (12 atoms, 12 k-points, light settings): from 62 s (bands at 9 k-points) to 1.8 min (bands at 12 k-points) on 32 vCPUs (AMD EPYC), summing to 5.7 min.", "BoltzTraP2, band interpolation and Boltzmann transport (12 atoms, 11 bands, 195 irreducible k-points): 4 s on 4 vCPUs (Intel Xeon).", "BoltzTraP2, band interpolation and search for valleys (12 atoms, 11 bands, 195 irreducible k-points): 2 s on 4 vCPUs (Intel Xeon).", "Together these used 3.9 vCPU-hours."]}}